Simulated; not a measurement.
{"formula": "TaW", "space_group": "Fd-3m", "property": "shifts of the vibrations at Γ with pressure", "method": {"name": "harmonic modes at Γ, from force constants by perturbation theory in r²SCAN, in cells with 2% less and more volume, with the shape and atoms relaxed", "program": "The DFT code, with our own scripts for the modes and their slopes", "known_error": "In our only test on a metal, Sb, the slope was nearly twice the measured one, while in 14 insulators without moments, half of 62 measured slopes, all under 10 cm⁻¹ per GPa, were met within 0.4."}, "notes": ["A Grüneisen parameter is −d ln ν/d ln V, and a slope is that times the frequency over the bulk modulus, both at zero pressure and 0 K.", "In our tests, two codes' Grüneisen parameters differed by up to 0.15 for lines above 170 cm⁻¹, and mostly by up to 0.4 for those from 90 to 150, and none under 90 was compared. For a line near 90 cm⁻¹ that pressure softens fast, they were −5.9 and −4.4.", "The k-points can move a metal's low modes far: in our tests a denser mesh raised one by half in one metal, and made a large imaginary one real in another.", "The values leave out spin–orbit coupling."], "caution": "Some of these results are doubtful; see the notes after them.", "structure": {"origin_choice": 2, "cell": {"a": 6.449}, "sites": [["Ta", "8a", 0.125, 0.125, 0.125], ["W", "8b", 0.375, 0.375, 0.375]], "relaxed_in": "r²SCAN", "starting_structure": "an ordered model of a disordered alloy, made by putting other elements into a structure from the Materials Project or the Crystallography Open Database and relaxing it with the learned potential PET-OMat"}, "values": {"highest_mode_slope_cm-1_per_GPa": 1.3, "highest_mode_gruneisen_parameter": 1.67, "least_gruneisen_parameter_of_modes_from_50_cm-1": 1.67, "modes": [{"frequency_cm-1": 165, "symmetry": "T2g", "allowed_in": "Raman", "gruneisen_parameter": 1.8, "slope_cm-1_per_GPa": 1.1, "kinetic_energy_and_motion": "W 71%, Ta 29%"}, {"frequency_cm-1": 169, "symmetry": "T1u", "allowed_in": "infrared", "gruneisen_parameter": 1.7, "slope_cm-1_per_GPa": 1.1, "kinetic_energy_and_motion": "Ta 50%, W 50%"}, {"frequency_cm-1": 198, "symmetry": "T2g", "allowed_in": "Raman", "gruneisen_parameter": 1.67, "slope_cm-1_per_GPa": 1.3, "kinetic_energy_and_motion": "Ta 71%, W 29%"}], "bulk_modulus_GPa": 259}, "ground_state": {"method": "r²SCAN", "program": "dft", "energy_above_hull_meV_per_atom": 39, "magnetic_order": "none"}, "notes_on_the_results": {"notes": ["If it's really a metal, free electrons largely hide the infrared lines.", "A separate calculation of its harmonic spectrum, by frozen waves, found no imaginary mode at its own wavevectors.", "The remaining notes are on the crystal's structure and ground state.", "The crystal lies 39 meV per atom above another structure of this formula, one from OQMD in space group Imma."]}, "run_times": {"this_property": ["r²SCAN relaxation in a fixed cell, 3 runs (4 atoms, 15×15×15 k-mesh, 1 step): 8 to 9 s each on 4 vCPUs (AMD EPYC), summing to 25 s.", "r²SCAN DFPT Γ-point phonons with their ground state, 3 runs (4 atoms, 15×15×15 k-mesh): 49 to 59 s each on 16 vCPUs (AMD EPYC), summing to 2.7 min.", "Together these used 44 vCPU-minutes."]}}